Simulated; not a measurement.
{"formula": "Pd8ZnSi2", "space_group": "C2/m", "property": "optical response and colour of a metal", "method": {"name": "r²SCAN", "program": "dft", "known_error": "In our tests on 21 metals, its reflectance near 633 nm missed the measured one by 4 percentage points in the median, but by 19 to 28 in copper, TiN and AuAl₂, and in an earlier test by 38 in VN."}, "notes": ["The spectrum is that of independent particles, without local fields or spin–orbit coupling. The free electrons' damping isn't calculated, but taken as 0.1 eV. The transitions between bands are smeared by 0.1 eV, and their lifetimes, which would smooth peaks and dips, are left out.", "A reflectance is a flat surface's at normal incidence, and the colour is that of its mirror reflection in daylight. They and ε are means over polarisations. The film is free-standing and has that mean ε, and the sunlight is AM1.5G. The sphere is far smaller than the wavelength, and a value for a range is a mean over photon energy.", "The lowest plasmon is taken as the first energy at which ε₁ rises through zero with an ε₂ under 2, or under 5 if that zero is sharp."], "structure": {"cell": {"a": 14.501, "b": 3.932, "c": 5.963, "beta": 109.39}, "sites": [["Pd", "4i", 0.0951, 0, 0.4732], ["Pd", "4i", 0.1752, 0, 0.9631], ["Pd", "4i", 0.3017, 0, 0.6886], ["Pd", "4i", 0.4687, 0, 0.2357], ["Zn", "2a", 0, 0, 0], ["Si", "4i", 0.3176, 0, 0.3061]], "relaxed_in": "r²SCAN", "starting_structure": "a calculated one from the Alexandria database"}, "values": {"unscreened_plasma_energy_of_free_electrons_eV": 4.86, "least_unscreened_plasma_energy_over_polarisations_eV": 4.67, "polarisation_of_plasmon_and_onset": "none, as they are those of the mean ε", "lowest_plasmon_eV": null, "interband_onset_eV": null, "reflectance_percent": {"450 nm": 52, "550 nm": 55, "633 nm": 56, "650 nm": 56}, "permittivity_at_633_nm": {"ε1": -4.0, "ε2": 17}, "interband_ε2": {"0.5 eV": 70, "0.75 eV": 46, "1 eV": 26, "1.25 eV": 20, "1.5 eV": 19, "2 eV": 16, "3 eV": 11, "5 eV": 5.4}, "plasmonic_quality_−ε1/ε2_at_633_nm": 0.24, "colour_CIELAB": {"L*": 79, "a*": 0, "b*": 3, "C*": 3}, "sunlight_absorbed_by_an_opaque_piece_percent": 37, "daylight_through_a_10_nm_film_percent": 28, "width_of_hyperbolic_range_eV": 0.0, "absorption_of_a_small_sphere_in_water_um2_per_um3": {"400 to 700 nm": 19, "700 to 1350 nm": 6.1}, "mean_interband_ε2_from_800_to_2500_nm": 33}, "ground_state": {"method": "r²SCAN", "program": "dft", "energy_above_hull_meV_per_atom": 46, "magnetic_order": "none"}, "notes_on_the_results": {"notes": ["The free electrons' plasma energy is 4.86 eV (5.0 along b, 4.9 nearly perpendicular to the bc plane and 4.7 at 9° from c). The mean ε₁ first rises through zero at 5.00 eV, but with an ε₂ of 5.4 that is too damped to count as a plasmon. The mean ε has no plasmon up to 24 eV.", "The mean ε₂ of the transitions between bands is already over 1 at 0.3 eV, the lowest energy that is looked at, so no onset is given.", "At 633 nm, depending on the polarisation, the reflectance runs from 54 to 60%, a contrast of 7 points by the unrounded values.", "The absorption of a small sphere of it in water has no strong, clear peak between 0.5 and 5 eV, but rises to 69 μm² per μm³ by 5 eV. The sphere's plasmon needs ε₁ near −3.5 and a small ε₂.", "From 5.43 eV to 6.08 eV, ε₁ is negative for one polarisation and positive for another, and that is the widest of several such stretches. But to count as hyperbolic it has to be larger in size than ε₂ in both, and no such range is 0.05 eV wide. Within that stretch it comes nearest at 5.80 eV, where ε is −0.37 + 5.2i along b and 0.66 + 4.9i at 51° from a."]}, "run_times": {"this_property": ["r²SCAN single point with independent-particle optics (11 atoms, 384 k-points, 175 bands, k·p interpolation between the k-points): 70 s on 16 vCPUs (AMD EPYC)."]}}